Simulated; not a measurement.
{"formula": "Mn(H2PO2)2", "space_group": "R-3", "property": "band gap and magnetic moments under pressure", "method": {"name": "r²SCAN, from cells of slightly less and more volume with the shape and atoms relaxed, at 0 K", "program": "dft", "known_error": "In our tests of r²SCAN on nine mostly stiff crystals without moments, the gap's dE/d ln V was on average 1.0 eV from the measured one and its dE/dP 7 meV per GPa, though a soft crystal's error per GPa can be many times that, and those tests say nothing of a magnet's slopes."}, "notes": ["The remaining notes are on the crystal's structure and ground state.", "r²SCAN can choose the wrong magnetic order, or give one to a crystal that really has none."], "caution": "Some of these results are doubtful; see the notes after them.", "values": {"gap_slope_with_pressure_meV_per_GPa": null, "gap_slope_with_log_volume_eV": null, "least_direct_gap_slope_with_log_volume_eV": null, "log_moment_slope_with_log_volume": null, "hydrostatic_bulk_modulus_GPa": null}, "structure": {"cell": {"a": 20.627, "c": 8.046}, "sites": [["Mn", "18f", 0.0273, 0.2947, 0.3104], ["H", "18f", 0.04, 0.5003, 0.3526], ["H", "18f", 0.0351, 0.2024, 0.8772], ["H", "18f", 0.0701, 0.8869, 0.613], ["H", "18f", 0.0883, 0.8483, 0.1239], ["P", "18f", 0.0228, 0.7866, 0.0605], ["P", "18f", 0.0772, 0.5498, 0.2196], ["O", "18f", 0.0147, 0.7157, 0.1393], ["O", "18f", 0.023, 0.79, 0.8737], ["O", "18f", 0.0412, 0.5982, 0.194], ["O", "18f", 0.0798, 0.5072, 0.0707]], "relaxed_in": "r²SCAN", "starting_structure": "a calculated one from the Materials Project"}, "ground_state": {"method": "r²SCAN", "program": "dft", "energy_above_hull_meV_per_atom": 43, "band_gap_eV": 3.75, "magnetic_order": "antiferromagnetic"}, "notes_on_the_results": {"notes": ["Under pressure the structure rearranges, with atoms moving by up to 0.19 Å, so the numbers that follow may be far off, and don't count as results. With 2% less and more volume (steps of 0.02 in ln V), and the shape and atoms relaxed, in the same magnetic order, the pressure changes by +0.08 and −0.08 GPa, which is a bulk modulus of 4.0 GPa. Each 1% of volume changes a by 0.50% and c by −0.01%. The r²SCAN gap changes by +49 meV when squeezed and by −30 meV when stretched. Those make no single slope. The squeezed side alone gives a dE/d ln V of −2.47 eV and the stretched side −1.50, and neither counts as a result. The least direct gap changes by +52 meV when squeezed and by −31 meV when stretched. Those make no single slope. The squeezed side alone gives a dE/d ln V of −2.62 eV and the stretched side −1.56, and neither counts as a result. The integral of the spin density's size, which is 0.45 μB per atom, changes by −0.02% when squeezed and by +0.03% when stretched, so d ln m/d ln V is 0.01.", "Its elastic constants didn't settle whether the structure is mechanically stable, and these results are for it with its symmetry kept.", "The remaining notes are on the crystal's structure and ground state.", "Without a U, the gap in r²SCAN of a compound with moments on an open d shell can be several times too narrow."]}, "run_times": {"this_property": ["r²SCAN relaxation in a fixed cell, 5 runs (132 atoms, 3×3×3 k-mesh, spin-polarised): from 76 s (4 steps) to 3.1 min (9 steps) on 16 vCPUs, summing to 9.9 min.", "r²SCAN single point with band energies, 3 runs (132 atoms, 3×3×3 k-mesh, spin-polarised): from 3.3 min to 6.0 min (both of those: bands at 35 k-points) on 16 vCPUs (Intel Xeon), summing to 13 min.", "Together these used 6.1 vCPU-hours."]}}